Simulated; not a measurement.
{"formula": "InGeS3", "space_group": "P-31m", "property": "large polarons", "method": {"name": "r²SCAN+rVV10, by Fröhlich's model and Feynman's solution of it, from the band masses, the Born charges and the vibrations at Γ, with the response to a field in r²SCAN", "program": "dft", "known_error": "In our tests on six simple semiconductors and halides, the electrons' coupling lay within 20% of the value that follows from measurements in five (listed by Devreese, arXiv:cond-mat/0004497) and was half of it in CuCl (whose measured phonon we took from memory), and holes, edges of d or f bands and compounds of Pb, Bi or Po weren't tested."}, "notes": ["Spin–orbit coupling is left out. Where an edge is made of the levels of In, other than s levels, it can change that carrier's mass severalfold, and the other values change with the mass.", "Masses are in electron masses, at the polar phonons' energy from each band edge, and α is the Fröhlich coupling. The model leaves out short-range forces, which can trap a carrier whatever its α.", "Here k is in the reciprocal vectors of the cell that is given.", "The remaining notes are on the crystal's structure and ground state.", "The gap in r²SCAN+rVV10 is typically 20 to 30% too narrow, by our tests."], "caution": "Some of these results are doubtful; see the notes after them.", "values": {"electron_frohlich_coupling": 0.596, "electron_polaron_binding_meV": 19, "electron_polaron_mass_m_e": 0.23, "hole_frohlich_coupling": 1.75, "hole_polaron_binding_meV": 57, "hole_polaron_mass_m_e": 1.9, "mean_longitudinal_polar_phonon_meV": 31}, "structure": {"cell": {"a": 6.298, "c": 6.548}, "sites": [["In", "2c", "1/3", "2/3", 0], ["Ge", "2e", 0, 0, 0.1782], ["S", "6k", 0.3433, 0, 0.2581]], "relaxed_in": "r²SCAN+rVV10", "starting_structure": "a calculated one from the Alexandria database"}, "ground_state": {"method": "r²SCAN+rVV10", "program": "dft", "energy_above_hull_meV_per_atom": null, "magnetic_order": "none"}, "notes_on_the_results": {"notes": ["ε∞ is 6.58 and ε₀ is 11.8, and 1/ε∞ − 1/ε₀, as a mean over directions, is 0.0626. The longitudinal polar modes that screen most lie between 16 and 51 meV. One mean stands for them only roughly.", "Electrons, at Γ: the conductivity mass is 0.21, and α uses ⟨√m⟩² = 0.20. Summed over the polar modes, α is 0.60, and with a mean phonon of 31 meV the length √(ħ/2mω) is 24.4 Å. The polaron is bound by 18.8 meV, and its mass is 0.23.", "Holes, at a point near k = (0.33, 0.24, 0.14): the conductivity mass is 1.2, and α uses ⟨√m⟩² = 1.7. Summed over the polar modes, α is 1.75, and with a mean phonon of 32 meV the length √(ħ/2mω) is 8.5 Å. The polaron is bound by 56.5 meV, and its mass is 1.9. With the band's anisotropy, the coupling adds to the polaron's mass, to first order, as α = 2.27 would in a round band. By direction and band, the masses run from about 0.53 to 4.7 or more, so one mass stands for them only roughly.", "Each band within 0.12 eV of an edge is calculated out to 0.4 Å⁻¹ from it, and interpolated smoothly between the calculated directions. The conductivity mass is from the carriers' mean squared speed in those bands, by Boltzmann's weights. Their kT is set to two fifths of the phonons' energy, so that a parabolic band's current would be carried at that energy.", "For the coupling and the range of masses, a band is taken as a parabola in each direction, which understates α and the polaron's mass where it flattens further out. Where it doesn't reach the phonons' energy, the parabola is fitted where it comes nearest to that, and is rough. In the coupling, a split-off band counts by its Boltzmann factor at 300 K, or is left out if it's over 0.04 eV away and flat in some direction. A polaron's mass is the conductivity mass times the factor that Feynman's whole solution gives for the ellipsoid that best fits its band.", "With so narrow a calculated gap, ε∞ and a light band's mass can be far off, and the polarons' values with them."]}, "run_times": {"this_property": ["r²SCAN+rVV10 finite-difference Γ-point phonons with their ground state (10 atoms, 81 k-points): 2.0 min on 16 vCPUs (AMD EPYC).", "r²SCAN DFPT permittivity and Born charges with their ground state (10 atoms, 81 k-points, 160-point k-mesh for the field's response in a reduced basis): 2.9 min on 16 vCPUs (Intel Xeon).", "r²SCAN+rVV10 single point with band energies, 2 runs (10 atoms, 4×4×4 k-mesh): 8 s (bands at 1 k-point) and 13 s (bands at 56 k-points) on 4 vCPUs (AMD EPYC).", "r²SCAN+rVV10 single point with band energies (10 atoms, 4×4×4 k-mesh, bands at 393 k-points): 10 s on 16 vCPUs (AMD EPYC).", "Together these used 83 vCPU-minutes."]}}